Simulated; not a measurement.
{"material": "amorphous SiO₂/largely crystalline HfO₂ with an oxide layer of 50% Lu and 50% Pm", "family": "dipole layers between amorphous silica and largely crystalline hafnia", "design": {"dopant": "Lu", "codopant": "Pm", "share": 50}, "added_cations_1e14_per_cm2": {"Lu": 3.63, "Pm": 3.63}, "method": "Learned potentials made this structure. NEP89 quenched the two films, and PET-MAD relaxed them, and then, with every mass set to 25 u, melted the middle of the stack at 5000 K, held it at 3200 K for 4.5 ps, cooled it to 1400 K in 9 ps and then to 100 K, and relaxed it. r²SCAN in our DFT code at 500 eV (PAW, Γ point, dipole correction) then relaxed it for up to 12 steps, towards 0.12 eV/Å. Atoms tagged 0 stayed where the potentials put them, and those tagged 2 moved as one body. The undoped stacks' and crystalline oxides' values were calculated beforehand in our DFT code, with the same PAW files. A threshold shift is the vacuum step of a blank, which is the same stack with a layer of HfO₂, less this stack's. The learned potential is poor for open 4f shells, so it melted La in place of Pm, and only the DFT relaxation tells the two apart. There Pm is trivalent, with its 4f electrons held in the core, so their levels are left out of the gap.", "check_against_measurements": "This method missed its check: for six elements, differences between mean shifts were 0.32 V off, where 0.25 was allowed and predicting no change gives 0.44. That supports a large change's direction, and not its size. The other quantities are unchecked. No measured shift was compared for Lu. No measured shift was compared for Pm.", "limits": "There is no silicon channel, gate metal or fixed charge, and the layer was put at the interface by hand. The potentials have no explicit long-range electrostatics. PET-MAD's energies favour large dipoles more than r²SCAN's do, so it probably exaggerates differences between layers. The slab's free faces can set its gap. The melt's height is fixed by an assumed volume for each oxide, which the added thickness mostly repeats.", "note": "This is one small glass. Its step scatters from glass to glass by 0.6 to 1.2 V, depending on the layer, so only the mean of many is a prediction. A state's shares are as our DFT code divides it among the atoms, and another division would give other shares.", "caution": "Some of these results are doubtful; see the notes after them.", "zero_of_the_shifts": "The blank only adds HfO₂ to HfO₂, which should shift nothing, yet its vacuum step lies 0.26 ± 0.05 V from that of the stack with no layer, for an unknown cause. So the zero of these shifts is unsure by about that much, and those from the blank were mostly more negative than the measured ones.", "threshold_shift_of_all_cells_V": {"mean": -0.48, "standard_error": 0.073, "cells": 127, "mean_from_the_stack_with_no_layer": -0.215}, "r2SCAN": {"vacuum_step_hafnia_less_silica_eV": -0.943, "slab_gap_eV": 4.353, "highest_filled_state_shares": {"Si": 0.0, "O": 0.88, "Hf": 0.04, "Lu": 0.07, "Pm": 0.0}, "lowest_empty_state_shares": {"Si": 0.0, "O": 0.4, "Hf": 0.59, "Lu": 0.0, "Pm": 0.0}, "threshold_shift_V": -1.032, "largest_force_left_eV_per_angstrom": 0.108, "dopants": {"Lu": {"effective_coordination_number": 5.4, "oxygen_bond_angstrom": 2.197, "share_of_its_oxygens_on_Si": 0.55, "share_of_its_oxygens_on_Hf": 0.7}, "Pm": {"effective_coordination_number": 5.0, "oxygen_bond_angstrom": 2.345, "share_of_its_oxygens_on_Si": 0.69, "share_of_its_oxygens_on_Hf": 0.38}}, "Si_O_Si_bridges": 39, "oxygens_on_one_Si": 18, "O_O_bonds": 0}, "structure_from_the_learned_potentials": {"cell_angstrom": [10.5, 10.5, 29.0], "elements": "Si Si O O O Si O Si Si O O Si O O Si O O O O O O Si O O Si Si Si Si O O O Si O O O O Si O Si O O O O O Si O O O Si O O Si O Si O O Si O O O Si O Si O O O O O Si O Si O O O O Hf O Hf O Hf O O Hf O Hf Hf O O Hf O O O Hf O Hf O Hf O O O Hf O Hf O Hf Hf O Hf O O O O O O O O O O O O Hf O O O O Hf Hf O O Hf O O O Hf Hf Hf O Hf O O Hf O O O O Lu O O O O Pm Pm Lu Pm O O O Pm O O Lu Lu O O", "tags": "01101100010001111011011010111101100111011111110010010011101000001100010021211111222212222112121221111122111221211121212122121212122221222111221111111111111111111111", "positions_angstrom": [[5.265, 9.789, 6.075], [7.434, 5.825, 9.072], [1.716, 4.91, 13.457], [4.364, 3.748, 6.48], [8.486, 5.318, 10.197], [2.002, 4.825, 15.06], [2.082, 4.79, 7.131], [4.171, 7.804, 8.088], [0.012, 1.104, 6.802], [3.344, 0.326, 12.558], [4.382, 6.175, 7.808], [0.307, 8.926, 5.81], [2.952, 1.602, 7.285], [4.407, 10.419, 15.344], [10.382, 8.555, 13.668], [1.01, 1.259, 14.379], [6.858, 6.752, 13.271], [5.263, 8.869, 7.453], [9.337, 1.359, 12.901], [0.534, 9.725, 12.725], [6.665, 4.502, 8.601], [5.419, 7.766, 10.595], [1.782, 2.931, 9.007], [0.81, 10.486, 5.914], [0.364, 0.833, 12.926], [8.231, 9.89, 6.047], [0.341, 5.552, 12.786], [7.511, 8.063, 14.045], [1.07, 3.706, 15.781], [1.198, 1.603, 11.764], [0.596, 0.721, 8.3], [5.373, 6.09, 13.123], [2.014, 6.208, 15.902], [3.448, 6.298, 5.439], [4.139, 8.991, 5.149], [8.818, 8.543, 13.194], [2.776, 1.365, 11.47], [7.419, 2.013, 9.966], [2.056, 1.378, 8.618], [4.793, 6.785, 11.751], [9.894, 7.366, 9.454], [7.794, 7.645, 15.541], [6.507, 7.004, 9.696], [3.577, 2.742, 11.927], [10.017, 5.692, 9.78], [5.621, 3.741, 10.694], [1.498, 8.148, 5.019], [10.365, 4.466, 8.607], [3.876, 9.576, 16.626], [6.758, 9.815, 5.389], [2.825, 8.132, 7.23], [6.374, 3.099, 9.404], [8.307, 6.558, 7.9], [2.994, 7.885, 5.622], [4.113, 8.069, 9.662], [2.869, 0.819, 9.922], [5.157, 3.199, 12.109], [8.932, 0.849, 6.439], [0.49, 7.123, 13.256], [9.318, 9.075, 5.121], [3.603, 5.219, 6.7], [0.397, 2.699, 6.692], [4.455, 2.186, 7.087], [5.073, 0.924, 6.25], [5.287, 4.483, 13.111], [0.411, 5.513, 11.139], [5.297, 2.321, 8.486], [10.45, 8.149, 7.229], [1.056, 3.74, 7.8], [5.901, 9.121, 11.31], [9.045, 8.014, 8.058], [8.076, 9.159, 7.48], [2.08, 5.661, 23.921], [2.342, 1.5, 16.652], [9.076, 5.66, 23.917], [8.868, 8.352, 18.657], [9.054, 4.445, 20.31], [3.924, 5.535, 19.842], [4.932, 8.317, 16.613], [7.228, 0.72, 19.771], [9.069, 2.851, 23.977], [2.075, 0.41, 23.927], [0.327, 1.702, 23.555], [0.331, 0.448, 21.971], [9.104, 3.184, 18.492], [9.083, 9.54, 22.457], [9.081, 0.412, 23.929], [0.326, 3.175, 22.169], [3.828, 6.95, 23.553], [2.309, 9.31, 16.436], [9.616, 6.893, 17.47], [5.578, 8.1, 23.98], [7.287, 5.827, 19.944], [5.574, 0.41, 23.913], [0.565, 0.32, 16.294], [7.336, 0.443, 21.971], [2.079, 4.288, 22.45], [7.476, 4.491, 18.435], [2.104, 4.759, 20.36], [5.462, 2.173, 16.316], [5.765, 3.325, 17.889], [2.037, 9.924, 20.307], [9.074, 4.286, 22.451], [7.314, 5.697, 21.971], [0.298, 5.746, 19.87], [3.743, 0.605, 19.893], [7.125, 7.171, 18.291], [5.571, 4.29, 22.454], [2.08, 2.852, 23.978], [4.463, 6.773, 14.261], [2.078, 8.102, 23.979], [7.238, 9.726, 18.303], [2.216, 1.866, 19.516], [5.408, 1.775, 19.534], [7.333, 8.421, 22.168], [7.441, 1.918, 18.058], [5.573, 5.658, 23.932], [5.551, 6.982, 20.268], [3.816, 0.441, 21.966], [9.08, 1.711, 19.974], [5.579, 9.532, 22.45], [5.571, 2.85, 23.978], [9.01, 7.002, 20.114], [3.829, 8.417, 22.16], [9.124, 9.717, 20.262], [3.823, 1.701, 23.547], [1.917, 3.041, 17.894], [3.825, 3.165, 22.152], [4.184, 10.07, 18.157], [7.327, 6.95, 23.555], [0.331, 8.421, 22.158], [0.333, 5.698, 21.966], [7.321, 3.17, 22.158], [0.284, 0.445, 19.73], [0.331, 6.954, 23.549], [2.08, 9.538, 22.452], [3.832, 5.694, 21.969], [5.461, 8.307, 18.761], [0.377, 4.288, 18.408], [1.274, 7.197, 19.111], [7.324, 1.704, 23.549], [9.083, 8.1, 23.981], [5.59, 4.447, 20.236], [5.546, 9.762, 20.316], [0.102, 8.967, 15.22], [4.256, 6.133, 16.324], [8.842, 3.792, 16.425], [6.617, 9.452, 13.988], [0.162, 1.703, 17.954], [5.92, 4.96, 16.599], [3.613, 2.041, 14.742], [7.025, 0.419, 16.11], [7.931, 5.762, 16.576], [4.408, 9.036, 13.334], [9.233, 0.973, 15.758], [3.502, 4.272, 15.302], [5.944, 1.948, 12.772], [7.466, 0.545, 11.695], [3.75, 4.052, 18.213], [10.474, 9.622, 18.002], [9.784, 3.004, 14.755], [1.051, 7.652, 17.087], [9.653, 4.734, 13.487], [3.934, 6.896, 18.373]]}, "structure_after_r2SCAN": {"cell_angstrom": [10.5, 10.5, 29.0], "elements": "Si Si O O O Si O Si Si O O Si O O Si O O O O O O Si O O Si Si Si Si O O O Si O O O O Si O Si O O O O O Si O O O Si O O Si O Si O O Si O O O Si O Si O O O O O Si O Si O O O O Hf O Hf O Hf O O Hf O Hf Hf O O Hf O O O Hf O Hf O Hf O O O Hf O Hf O Hf Hf O Hf O O O O O O O O O O O O Hf O O O O Hf Hf O O Hf O O O Hf Hf Hf O Hf O O Hf O O O O Lu O O O O Pm Pm Lu Pm O O O Pm O O Lu Lu O O", "tags": "01101100010001111011011010111101100111011111110010010011101000001100010021211111222212222112121221111122111221211121212122121212122221222111221111111111111111111111", "positions_angstrom": [[5.265, 9.789, 6.075], [7.398, 5.847, 9.069], [1.49, 4.828, 13.386], [4.364, 3.748, 6.48], [8.449, 5.351, 10.189], [1.746, 4.671, 14.977], [2.082, 4.79, 7.131], [4.171, 7.804, 8.088], [0.012, 1.104, 6.802], [3.19, 0.297, 12.589], [4.382, 6.175, 7.808], [0.307, 8.926, 5.81], [2.952, 1.602, 7.285], [4.148, 10.288, 15.24], [10.145, 8.491, 13.573], [0.773, 1.169, 14.294], [6.581, 6.827, 13.233], [5.263, 8.869, 7.453], [9.153, 1.3, 12.782], [0.324, 9.642, 12.628], [6.665, 4.502, 8.601], [5.354, 7.809, 10.583], [1.787, 2.932, 8.998], [0.81, 10.486, 5.914], [0.174, 0.75, 12.824], [8.231, 9.89, 6.047], [0.139, 5.479, 12.719], [7.308, 8.084, 14.016], [0.776, 3.58, 15.678], [1.047, 1.513, 11.688], [0.596, 0.721, 8.3], [5.115, 6.135, 13.064], [1.753, 6.054, 15.828], [3.448, 6.298, 5.439], [4.139, 8.991, 5.149], [8.583, 8.513, 13.104], [2.644, 1.326, 11.478], [7.318, 2.079, 10.076], [2.056, 1.378, 8.618], [4.604, 6.86, 11.684], [9.858, 7.396, 9.457], [7.572, 7.605, 15.493], [6.453, 7.02, 9.704], [3.38, 2.73, 11.962], [9.978, 5.699, 9.749], [5.406, 3.761, 10.658], [1.498, 8.148, 5.019], [10.365, 4.466, 8.607], [3.596, 9.447, 16.512], [6.758, 9.815, 5.389], [2.825, 8.132, 7.23], [6.297, 3.14, 9.448], [8.307, 6.558, 7.9], [2.994, 7.885, 5.622], [4.076, 8.14, 9.633], [2.844, 0.811, 9.932], [4.95, 3.228, 12.09], [8.932, 0.849, 6.439], [0.219, 7.039, 13.217], [9.318, 9.075, 5.121], [3.603, 5.219, 6.7], [0.397, 2.699, 6.692], [4.455, 2.186, 7.087], [5.073, 0.924, 6.25], [5.082, 4.538, 13.049], [0.355, 5.485, 11.093], [5.297, 2.321, 8.486], [10.45, 8.149, 7.229], [1.056, 3.74, 7.8], [5.824, 9.159, 11.323], [9.045, 8.014, 8.058], [8.076, 9.159, 7.48], [1.749, 5.487, 23.789], [2.067, 1.382, 16.559], [8.745, 5.487, 23.786], [8.554, 8.217, 18.53], [8.732, 4.283, 20.187], [3.588, 5.387, 19.708], [4.657, 8.193, 16.516], [6.899, 0.577, 19.651], [8.738, 2.677, 23.845], [1.744, 0.236, 23.795], [-0.004, 1.528, 23.423], [0.0, 0.275, 21.84], [8.791, 3.04, 18.377], [8.752, 9.366, 22.326], [8.75, 0.238, 23.797], [-0.005, 3.001, 22.037], [3.497, 6.776, 23.422], [2.033, 9.178, 16.336], [9.339, 6.748, 17.37], [5.247, 7.926, 23.849], [6.961, 5.687, 19.82], [5.242, 0.236, 23.782], [0.263, 0.21, 16.187], [7.005, 0.269, 21.839], [1.748, 4.114, 22.318], [7.174, 4.366, 18.313], [1.78, 4.576, 20.228], [5.167, 2.042, 16.184], [5.46, 3.211, 17.748], [1.713, 9.768, 20.175], [8.742, 4.112, 22.32], [6.983, 5.523, 21.84], [-0.024, 5.596, 19.745], [3.422, 0.467, 19.772], [6.816, 7.047, 18.181], [5.24, 4.116, 22.322], [1.749, 2.678, 23.846], [4.158, 6.816, 14.163], [1.747, 7.929, 23.848], [6.93, 9.619, 18.147], [1.894, 1.715, 19.414], [5.089, 1.628, 19.421], [7.002, 8.247, 22.037], [7.112, 1.802, 17.949], [5.242, 5.484, 23.8], [5.218, 6.831, 20.142], [3.485, 0.267, 21.834], [8.756, 1.55, 19.846], [5.248, 9.358, 22.318], [5.24, 2.677, 23.846], [8.696, 6.85, 19.98], [3.498, 8.243, 22.029], [8.8, 9.554, 20.135], [3.492, 1.527, 23.416], [1.61, 2.906, 17.8], [3.494, 2.991, 22.021], [3.89, 9.952, 18.038], [6.996, 6.776, 23.424], [0.0, 8.247, 22.027], [0.002, 5.524, 21.835], [6.99, 2.997, 22.027], [-0.028, 0.286, 19.608], [-0.0, 6.78, 23.418], [1.749, 9.364, 22.32], [3.501, 5.52, 21.838], [5.143, 8.161, 18.638], [0.055, 4.14, 18.289], [1.009, 7.019, 19.014], [6.993, 1.53, 23.418], [8.752, 7.926, 23.849], [5.262, 4.302, 20.1], [5.235, 9.607, 20.189], [-0.161, 8.88, 15.129], [3.971, 6.025, 16.193], [8.529, 3.669, 16.298], [6.445, 9.495, 14.001], [-0.142, 1.566, 17.842], [5.633, 4.85, 16.474], [3.32, 1.874, 14.704], [6.74, 0.344, 16.09], [7.656, 5.652, 16.461], [4.336, 9.031, 13.27], [8.919, 0.855, 15.636], [3.244, 4.107, 15.18], [5.748, 1.986, 12.754], [7.23, 0.631, 11.751], [3.444, 3.903, 18.087], [10.178, 9.478, 17.888], [9.498, 2.908, 14.632], [0.774, 7.525, 16.995], [9.425, 4.636, 13.346], [3.619, 6.75, 18.236]]}, "notes_on_the_results": {"known_limit": "Where our DFT code holds a lanthanide's 4f shell in the core, it uses pslibrary's PAW files with an added f projector. That projector was set by agreement with VASP, so a repeat in VASP isn't wholly independent. "}, "run_times": ["melt and quench of 2 cells with the learned potential PET-MAD, 64 runs (164 atoms): 2,799 to 5,466 s each on 4 vCPUs (AMD EPYC, Intel Xeon).", "r²SCAN relaxation in our DFT code, 128 runs (164 atoms): 192 to 1,588 s each on 16 vCPUs (AMD EPYC, Intel Xeon).", "HSE06 single point in our DFT code, 4 runs (164 atoms): 889 to 1,066 s each on 16 vCPUs (Intel Xeon)."]}